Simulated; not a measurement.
{"formula": "Ca2Pt4GeAs3", "space_group": "P-4m2", "property": "optical response and colour of a metal", "method": {"name": "r²SCAN", "program": "dft", "known_error": "In our tests on 21 metals, its reflectance near 633 nm missed the measured one by 4 percentage points in the median, but by 19 to 28 in copper, TiN and AuAl₂, and in an earlier test by 38 in VN."}, "notes": ["The spectrum is that of independent particles, without local fields or spin–orbit coupling. The free electrons' damping isn't calculated, but taken as 0.1 eV. The transitions between bands are smeared by 0.1 eV, and their lifetimes, which would smooth peaks and dips, are left out.", "A reflectance is a flat surface's at normal incidence, and the colour is that of its mirror reflection in daylight. They and ε are means over polarisations. The film is free-standing and has that mean ε, and the sunlight is AM1.5G. The sphere is far smaller than the wavelength, and a value for a range is a mean over photon energy.", "The lowest plasmon is taken as the first energy at which ε₁ rises through zero with an ε₂ under 2, or under 5 if that zero is sharp. The strongest peak of energy loss can lie far higher. Over 8 eV ε₁ often grazes zero, so the plasmon can be many eV wide, and another zero could have counted. Its energy hasn't been tested against measurement."], "structure": {"cell": {"a": 4.352, "c": 10.083}, "sites": [["Ca", "2g", 0, 0.5, 0.2468], ["Pt", "1a", 0, 0, 0], ["Pt", "1b", 0.5, 0.5, 0], ["Pt", "2g", 0, 0.5, 0.6254], ["Ge", "1c", 0.5, 0.5, 0.5], ["As", "1d", 0, 0, 0.5], ["As", "2g", 0, 0.5, 0.8672]], "relaxed_in": "r²SCAN", "starting_structure": "a calculated one from the Alexandria database"}, "values": {"unscreened_plasma_energy_of_free_electrons_eV": 4.27, "least_unscreened_plasma_energy_over_polarisations_eV": 3.62, "polarisation_of_plasmon_and_onset": "across c", "lowest_plasmon_eV": 15.0, "interband_onset_eV": null, "reflectance_percent": {"450 nm": 39, "550 nm": 44, "633 nm": 57, "650 nm": 58}, "permittivity_at_633_nm": {"ε1": -5.8, "ε2": 12}, "interband_ε2": {"0.5 eV": 54, "0.75 eV": 32, "1 eV": 27, "1.25 eV": 23, "1.5 eV": 19, "2 eV": 11, "3 eV": 8.1, "5 eV": 6.7}, "plasmonic_quality_−ε1/ε2_at_633_nm": 0.47, "colour_CIELAB": {"L*": 74, "a*": 7, "b*": 9, "C*": 11}, "sunlight_absorbed_by_an_opaque_piece_percent": 43, "daylight_through_a_10_nm_film_percent": 42, "width_of_hyperbolic_range_eV": 0.0, "absorption_of_a_small_sphere_in_water_um2_per_um3": {"400 to 700 nm": 24, "700 to 1350 nm": 6.6}, "mean_interband_ε2_from_800_to_2500_nm": 29}, "ground_state": {"method": "r²SCAN", "program": "dft", "energy_above_hull_meV_per_atom": 123, "magnetic_order": "none"}, "notes_on_the_results": {"notes": ["The free electrons' plasma energy is 4.27 eV (4.6 across c and 3.6 along c). The plasmon is given for light polarised across c, where the crystal conducts best. That polarisation's ε₁ first rises through zero at 2.25 eV, but with an ε₂ of 8.1 that is too damped to count as a plasmon. The lowest zero that is sharp, or has little loss, is the plasmon at 15.00 eV.", "For light polarised across c, the ε₂ of the transitions between bands is already over 1 at 0.3 eV, the lowest energy that is looked at, so no onset is given. A clear window, in which it stays under 1 just above the plasmon, is looked for only where the plasmon lies under 5 eV.", "At 633 nm, depending on the polarisation, it reflects 56% across c and 60% along c, a contrast of 4 points.", "The absorption of a small sphere of it in water has no strong, clear peak between 0.5 and 5 eV. The sphere's plasmon needs ε₁ near −3.5 and a small ε₂.", "From 7.42 eV to 8 eV, the highest that is looked at, ε₁ is negative for one polarisation and positive for another, and that is the widest of several such stretches. But to count as hyperbolic it has to be larger in size than ε₂ in both, and no such range is 0.05 eV wide. Within that stretch it comes nearest at 7.86 eV, where ε is −1.1 + 6.2i across c and 0.96 + 5.4i along c."]}, "run_times": {"this_property": ["r²SCAN single point with independent-particle optics (10 atoms, 294 k-points, 147-point k-mesh for the optics, 164 bands, k·p interpolation between the k-points): 2.5 min on 4 vCPUs (Intel Xeon)."]}}